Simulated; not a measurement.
{"formula": "PbTe", "space_group": "Pm-3m", "property": "surface energy and work function", "of": {"face": "(1 0 0)", "termination": "half a plane of Pb, with Te at 1.98 Å beneath it as cut"}, "method": {"name": "r²SCAN+rVV10 on a slab", "program": "dft"}, "notes": ["The cut leaves half of one plane on each side, and a face that ends in a whole plane can have very different values.", "The cut breaks 25.5 Pb–Te (3.43 Å) bonds per nm², for the two new faces together.", "The slab is bare and stoichiometric. A learned potential (PET-OMat) chose its cut and starting positions, from which r²SCAN+rVV10 relaxed it, with its middle held.", "The values leave out spin–orbit coupling."], "caution": "Some of these results are doubtful; see the notes after them.", "structure": {"cell": {"a": 3.96}, "sites": [["Pb", "1a", 0, 0, 0], ["Te", "1b", 0.5, 0.5, 0.5]], "relaxed_in": "r²SCAN+rVV10", "starting_structure": "a calculated one from the Materials Project", "slab": {"atoms": 16, "thickness_A": 15.8, "surface_cell": {"a": 5.6, "b": 5.6, "gamma": 90.0}}}, "values": {"surface_energy_J_per_m2": null, "work_function_eV": null}, "ground_state": {"method": "r²SCAN+rVV10", "program": "dft", "energy_above_hull_meV_per_atom": 253, "magnetic_order": "none"}, "notes_on_the_results": {"notes": ["More than 3.5 Å below the face, neighbouring atoms move 0.7 Å against each other as the slab relaxes, so it may no longer be a piece of this crystal. So its figures are unreliable, and none is given as a value.", "The remaining notes are on the crystal's structure and ground state.", "The crystal lies 253 meV per atom above another structure of this formula, a measured one (COD 9011358) in space group Fm-3m.", "Spin–orbit coupling takes the ground state's density of states at the Fermi level from 0.58 to 0.78 per eV per atom. So large a change may come from a sharp peak, and is then unreliable."], "on_the_method": {"known_error": "None applies, since it gives no value."}}, "run_times": {"this_property": ["The learned potential PET-OMat, first guess at the structure, which DFT may not use (2 atoms): 9 s on 4 vCPUs (AMD EPYC).", "The learned potential PET-OMat, screening and relaxations of candidate slabs, 3 runs (at most 112 atoms): from 23 s (1 face) to 1.9 min (8 faces) on 16 vCPUs (Intel Xeon), summing to 3.5 min.", "r²SCAN+rVV10 relaxation in a fixed cell, 4 runs (cell with vacuum): from 12 s (16 atoms, 49 k-points, 4 steps) to 5.8 min (48 atoms, 20 k-points, 12 steps) on 16 vCPUs (AMD EPYC), summing to 8.1 min.", "r²SCAN+rVV10 single point, 5 runs: from 11 s (16 atoms, 100 k-points, cell with vacuum) to 1.9 min (48 atoms, 35 k-points, cell with vacuum) on 16 vCPUs (AMD EPYC), summing to 4.6 min.", "r²SCAN+rVV10 single point, 3 runs: from 16 s (4 atoms, 1,700 k-points) to 2.1 min (20 atoms, 80 k-points, cell with vacuum) on 4 vCPUs, summing to 3.4 min.", "Together these used 4.6 vCPU-hours.", "These runs were for 4 cuts of its faces together."]}}